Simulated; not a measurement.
{"formula": "K2BaHgF6", "space_group": "P2_1/c", "property": "orbital make-up of the electronic states", "method": {"name": "r²SCAN, with Löwdin's projections of the states", "program": "our DFT code", "known_error": "In our tests on 61 crystals, our DFT code and VASP agreed within 0.05 eV on a centre and 1 point on a share nine times in ten, but another choice of orbitals often changes a share by 10 to 60% of itself, and typically moves a centre by 0.1 eV, or by 0.3 for an early metal's d and 0.7 for a metal's p."}, "notes": ["Our DFT code projects the states on free atoms' orbitals, made orthogonal by Löwdin's method, and our own script averages over energy, so counts and shares are approximate.", "A shell's centre is the mean energy of the middle 80% of its filled states, over all its element's atoms, and its marks are the means around their 10% and 90% points. Its count includes its share of the bonds, so a formally empty shell has one too.", "What a shell has below the lowest energy that is counted, as in the 2s bands of N, O and F, is left out, so its count can be short.", "The shares of the highest filled and the lowest empty state are means over any states that are degenerate with them. Those within 0.3 eV can differ, since a flatter band nearby can outweigh that state.", "The empty d shell of Ba is projected on for the shares, and not for the counts.", "The d shell of Ba is wide enough to take in part of the neighbours' states, so its weight in the filled states can be too high.", "These states are calculated without spin–orbit coupling, which would split Ba 5p and Hg 5d.", "The remaining notes are on the crystal's structure and ground state.", "The gap of a halide in r²SCAN is typically 25 to 35% too narrow, by our tests.", "With spin–orbit coupling a gap in r²SCAN is usually too narrow, so it needn't be nearer the real one than the gap without."], "caution": "Some of these results are doubtful; see the notes after them.", "values": {"filled_shells": {"K 3p": {"electrons_per_atom": 6.0, "centre_eV": -10.73, "lower_mark_eV": -10.8, "upper_mark_eV": -10.6}, "Ba 5p": {"electrons_per_atom": 5.9, "centre_eV": -9.52, "lower_mark_eV": -9.6, "upper_mark_eV": -8.0}, "Hg 5d": {"electrons_per_atom": 9.9, "centre_eV": -3.57, "lower_mark_eV": -4.5, "upper_mark_eV": -0.6}, "F 2p": {"electrons_per_atom": 5.8, "centre_eV": -1.82, "lower_mark_eV": -3.4, "upper_mark_eV": -0.9}}, "shares_within_0.3_eV_of_the_valence_band_top_percent": {"F 2p": 65, "Hg 5d": 31, "Ba 5d": 1, "the rest": 3}, "shares_within_0.3_eV_of_the_conduction_band_bottom_percent": {"F 2p": 17, "the rest": 82}, "shares_of_the_highest_filled_state_percent": {"F 2p": 66, "Hg 5d": 30, "the rest": 3}, "shares_of_the_lowest_empty_state_percent": {"F 2p": 15, "the rest": 85}}, "structure": {"cell": {"a": 6.39, "b": 6.619, "c": 10.917, "beta": 123.73}, "sites": [["K", "4e", 0.2782, 0.0588, 0.7542], ["Ba", "2a", 0, 0, 0], ["Hg", "2d", 0.5, 0, 0.5], ["F", "4e", 0.1338, 0.0662, 0.2668], ["F", "4e", 0.2901, 0.6948, 0.0716], ["F", "4e", 0.3859, 0.2139, 0.0715]], "relaxed_in": "r²SCAN", "starting_structure": "a calculated one from the Alexandria database"}, "ground_state": {"method": "r²SCAN", "program": "our DFT code", "energy_above_hull_meV_per_atom": 69, "magnetic_order": "none"}, "notes_on_the_results": {"notes": ["Energies are from the valence-band top, and states are counted down to −12 eV, or −17 for K 3p, Ba 5p and Hg 5d. A shell may have gaps between its marks, so its centre is a mean and needn't be a level. Weight in a distant band can pull a mark far out, and the centre too.", "The highest energy at which K 3p holds most of the states is −10.63 eV, and the next band begins 1.05 eV above that. The highest energy at which Ba 5p holds most of the states is −9.48 eV, and the next band begins 4.80 eV above that.", "The rest of the states lies in shells that aren't named, such as most elements' outer s, or in no orbital, as between the atoms. At the conduction-band bottom it is so large that the named shells are a poor description. Most metals' empty p shells aren't projected on, so their neighbours' counts and shares take in part of that weight."]}, "run_times": {"this_property": ["Our DFT code, r²SCAN single point with density of states, 2 runs (20 atoms, 48 k-points, 486-point k-mesh for the density of states): 40 to 50 s each on 16 vCPUs (Intel Xeon).", "Of these, the runs added for the analysis of the shells (methods run: r²SCAN) used 13 vCPU-minutes.", "Of these, the runs added for the analysis of the band edges (methods run: r²SCAN) used 11 vCPU-minutes.", "A calculation may also rest on runs that weren't added for it."]}}